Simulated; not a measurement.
{"formula": "Bi2Te3", "space_group": "P-3m1", "property": "Seebeck coefficient against doping and temperature", "of": {"carriers": "holes"}, "method": {"name": "Boltzmann equation at a constant relaxation time, on HSE06's bands with spin–orbit coupling, as our own script fitted them to its levels and r²SCAN's", "program": "The DFT code and BoltzTraP2 26.3.1", "known_error": "In our tests on five undoped semimetals at 300 K, it had the wrong sign in two, and missed the measured coefficients by 8 to 79 μV/K, while it gave another, Fe₂VAl, a false gap of about 1 eV. In later tests with the DFT code on ScAs and WSi₂, whose bands overlap by over 1 eV, it had the right signs, and missed their small coefficients by up to 7 μV/K. In our tests on 16 doped crystals with gaps under 1 eV in r²SCAN, it missed 66 measured coefficients by 20 μV/K in the median, and nine in ten by under 70. Our checks add no k-points between the lines that a note describes, so a value can occasionally be off by several times what they show, above all where many bands cross near an edge, as in a supercell."}, "notes": ["The undoped values hang on the gap, and the coefficient above all on the assumption that electrons and holes have the same relaxation time.", "Each mass is that of one parabolic band with as many holes and the same conductivity or Seebeck coefficient. Those are of the holes alone, and count the undoped crystal's own among them.", "The values without an axis are for grains of all orientations side by side.", "While one sign of carrier conducts, the coefficient depends on how the relaxation time changes with energy, and not on its length. The second set of values has scattering in proportion to the density of states, which in doped crystals missed measurements by more, nearly always falling short, and sometimes had the wrong sign.", "Doping only moves the Fermi level in the static crystal's bands, which is crude at 10²¹ per cm³. Phonon drag and polarons are left out, and whether the crystal can be so doped or so heated isn't calculated.", "The remaining notes are on the crystal's structure and ground state.", "The ground state's two gaps alone don't show whether spin–orbit coupling has inverted the bands.", "Without spin–orbit coupling, the gap in r²SCAN+rVV10 of a compound of Pb, Bi or Po can be far wider than the real one, as it is in PbTe and Bi₂Te₃.", "With spin–orbit coupling a gap in r²SCAN+rVV10 is usually too narrow, unless the bands are inverted, so it needn't be nearer the real one than the gap without."], "caution": "Some of these results are doubtful; see the notes after them.", "structure": {"cell": {"a": 4.376, "c": 10.745}, "sites": [["Bi", "2d", "1/3", "2/3", 0.1907], ["Te", "1a", 0, 0, 0], ["Te", "2d", "1/3", "2/3", 0.6492]], "relaxed_in": "r²SCAN+rVV10", "starting_structure": "a calculated one from the Alexandria database"}, "values": {"net_doping_per_cm3": [1e+18, 1e+19, 1e+20, 1e+21], "seebeck_coefficient_microvolt_per_K": {"300 K": [43, 265, 111, 53], "600 K": [-44, 33, 167, 90], "900 K": [-33, -11, 151, 127]}, "seebeck_coefficient_with_scattering_by_density_of_states_microvolt_per_K": {"300 K": [-194, 128, 77, -25], "600 K": [-154, -147, 55, -3], "900 K": [-123, -126, -78, 16]}, "seebeck_coefficient_by_axis_microvolt_per_K": {"a": {"300 K": [-7, 261, 112, 48], "600 K": [-73, -2, 162, 82], "900 K": [-59, -40, 126, 118]}, "c": {"300 K": [398, 279, 108, 69], "600 K": [301, 300, 186, 112], "900 K": [265, 276, 254, 153]}}, "conductivity_over_relaxation_time_1e18_per_ohm_m_s": {"300 K": [0.32, 0.95, 7.3, 35], "600 K": [2.3, 2.2, 6.0, 34], "900 K": [5.0, 4.8, 6.2, 33]}, "conductivity_over_relaxation_time_by_axis_1e18_per_ohm_m_s": {"a": {"300 K": [0.43, 1.1, 8.5, 40], "600 K": [3.1, 2.9, 7.0, 39], "900 K": [6.9, 6.5, 7.5, 37]}, "c": {"300 K": [0.12, 0.65, 4.9, 26], "600 K": [0.53, 0.77, 3.9, 26], "900 K": [1.2, 1.3, 3.6, 27]}}, "undoped_seebeck_coefficient_microvolt_per_K": {"300 K": -79, "600 K": -52, "900 K": -36}, "undoped_seebeck_coefficient_with_scattering_by_density_of_states_microvolt_per_K": {"300 K": -222, "600 K": -154, "900 K": -123}, "undoped_seebeck_coefficient_by_axis_microvolt_per_K": {"a": {"300 K": -121, "600 K": -80, "900 K": -61}, "c": {"300 K": 400, "600 K": 300, "900 K": 264}}, "undoped_conductivity_over_relaxation_time_1e18_per_ohm_m_s": {"300 K": 0.35, "600 K": 2.3, "900 K": 5.0}, "undoped_conductivity_over_relaxation_time_by_axis_1e18_per_ohm_m_s": {"a": {"300 K": 0.48, "600 K": 3.2, "900 K": 6.9}, "c": {"300 K": 0.084, "600 K": 0.51, "900 K": 1.2}}, "undoped_carriers_of_each_sign_per_cm3": {"300 K": 1.2e+18, "600 K": 1e+19, "900 K": 2.8e+19}, "fermi_level_below_the_valence_band_top_eV": {"300 K": [-0.07, -0.02, 0.06, 0.28], "600 K": [-0.1, -0.08, 0.03, 0.26], "900 K": [-0.14, -0.12, -0.02, 0.23]}, "conductivity_mass_in_electron_masses": {"300 K": [0.3, 0.31, 0.39, 0.8], "600 K": [0.43, 0.44, 0.49, 0.82], "900 K": [0.56, 0.57, 0.6, 0.85]}, "seebeck_mass_in_electron_masses": {"300 K": [0.93, 0.93, 0.89, 1.8], "600 K": [0.91, 0.91, 0.9, 1.6], "900 K": [1.0, 1.1, 1.1, 1.6]}, "highest_power_factor_over_relaxation_time_1e10_W_per_m_K2_s": {"300 K": 11, "600 K": 28, "900 K": 54}, "doping_at_that_power_factor_per_cm3": {"300 K": 5e+19, "600 K": 1e+21, "900 K": 1e+21}, "seebeck_coefficient_at_that_power_factor_microvolt_per_K": {"300 K": 166, "600 K": 90, "900 K": 127}, "with_a_coefficient_of_at_least_100_microvolt_per_K": {"highest_power_factor_over_relaxation_time_1e10_W_per_m_K2_s": {"600 K": null}, "doping_at_that_power_factor_per_cm3": {"600 K": null}, "seebeck_coefficient_at_that_power_factor_microvolt_per_K": {"600 K": null}}, "gap_of_these_bands_eV": 0.11}, "ground_state": {"method": "r²SCAN+rVV10", "program": "dft", "energy_above_hull_meV_per_atom": 0, "magnetic_order": "none"}, "notes_on_the_results": {"notes": ["The bands are r²SCAN's, corrected by a fit to HSE06's own levels at 52 k-points. Near the edges the fit misses a point that is left out of it by about 6 meV, on average.", "The bands have a gap of 0.11 eV, against a gap of 0.11 eV in r²SCAN with spin–orbit coupling. A narrow gap or an overlap can change much with the method, and these results with it.", "Within 0.3 eV of their top, the valence bands have maxima at a point near k = (0, 0.08, 0.39) (2 valleys), at a point near k = (0, 0.08, 0.39) (4 valleys) and at Γ (one valley, 0.03 eV lower). Here k is in the reciprocal axes of the conventional cell. Valleys with a barrier of under 15 meV between them count as one. Where two bands cross, the interpolation can make the crossing look like a valley.", "The sums count the calculated bands' states within 1.2 eV of the band edges, with BoltzTraP2's limit on the Fermi function's argument (fd._FD_XMAX) set to 60. For the second set, our script finds the mean squared velocity at each energy in bins of 0.005 meV, on up to eight randomly shifted k-meshes.", "BoltzTraP2 interpolated the bands from 1,851 k-points that symmetry leaves distinct, and misses further points near the edges by about 1 meV. The crystal's lattice planes lie up to 10.7 Å apart, so each k-point near a band edge was put on a line of 12 across the zone, at right angles to those planes. As a check, the sums were repeated with lines of half as many, and with a Fourier series that is smoother from one line to the next, and on a coarser mesh of the interpolated bands, each time with other random shifts. That changes the given tables of Seebeck coefficients and conductivities by 2% or less, with a coefficient's size taken as at least 86 μV/K and at most 500. Any that it changes by over 5%, or doesn't give, is null, as is an axis's coefficient wherever its conductivity is. So is any mass or power factor that rests on one, or itself changes by over 10%, or whose best doping isn't settled.", "The undoped crystal's own electrons and holes change the coefficient by 10 μV/K or more up to 10¹⁹ per cm³ at 300 K, up to 10²⁰ at 600 K and up to 10²⁰ at 900 K, and the second set's often at heavier doping and lower temperature too. Those values, of which some even have their sign reversed, hang on the gap, and on giving electrons and holes the same relaxation time.", "The highest power factor is sought among the dopings of 10¹⁷ to 10²¹ per cm³ that give the coefficient the carriers' own sign, and leave the Fermi level within 0.5 eV of the gap. At 600 and 900 K it is still rising at one of those limits. At 600 K its coefficient is under 100 μV/K in size, so the carriers' own conduction of heat would leave a poor thermoelectric.", "The remaining notes are on the crystal's structure and ground state.", "The crystal's relaxation began in space group C2/m with 5 atoms in the primitive cell, and ended within 0.03 Å of the higher symmetry of space group P-3m1."]}, "run_times": {"this_property": ["r²SCAN single point, 2 runs (5 atoms): 6 s (54 k-points) and 10 s (243 k-points) on 4 vCPUs (AMD EPYC).", "r²SCAN single point with band energies, 2 runs (5 atoms, 120 k-points): 9 s (bands at 31 k-points) and 18 s (bands at 164 k-points) on 4 vCPUs (AMD EPYC).", "r²SCAN+SOC single point with band energies, 9 runs (5 atoms, 120 k-points): from 9 s (bands at 12 k-points) to 19 s (bands at 99 k-points) on 16 vCPUs (AMD EPYC), summing to 2.1 min.", "Gaussian-process model of a hybrid's correction to the bands, 3 runs: 2 s each on 4 vCPUs (AMD EPYC), summing to 6 s.", "HSE06+SOC single point with band energies, 2 runs (5 atoms, 30 k-points, light settings): 83 s (bands at 18 k-points) and 96 s (bands at 22 k-points) on 16 vCPUs (AMD EPYC).", "r²SCAN+SOC single point with band energies, 8 runs (5 atoms, 120 k-points): from 29 s (bands at 157 k-points) to 37 s (bands at 158 k-points) on 16 vCPUs (Intel Xeon), summing to 4.3 min.", "BoltzTraP2, band interpolation and Boltzmann transport, 2 runs (5 atoms, 6 bands, 1,851 irreducible k-points): 1.9 to 2.7 min each on 16 vCPUs (AMD EPYC).", "BoltzTraP2, band interpolation and Boltzmann transport, 2 runs (5 atoms, 6 bands): 43 s (1,851 irreducible k-points) and 92 s (1,320 irreducible k-points) on 4 vCPUs.", "BoltzTraP2, band interpolation and search for valleys (5 atoms, 6 bands, 599 irreducible k-points): 38 s on 4 vCPUs (AMD EPYC).", "Together these used 4.0 vCPU-hours."]}}